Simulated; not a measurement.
{"material": "HfO2 with Mg on 6.25% of the cation sites and compensating vacancies on 3.12% of the O sites, stress-free", "series": ["Fluorite oxides with 2 Mg on cation sites and 2 anion vacancies, in a cell of 32 formula units, stress-free: the host changes", "HfO2 with 2 X on cation sites and 2 anion vacancies, in a cell of 32 formula units, stress-free: the element X changes", "HfO2 with n Mg on cation sites and n anion vacancies, in a cell of 32 formula units, stress-free: the number n changes"], "method": "Plane-wave PAW DFT in our DFT code, with static nuclei, in a neutral periodic cell of 32 formula units, Hf30Mg2O62. Structures were searched with the learned potential PET-MAD, which also proposed the steps, and relaxed on r²SCAN+rVV10's forces at the k-point (¼, ¼, ¼). Values in r²SCAN, PBEsol and LDA are each relaxed again in that functional, on its own lattice, and HSE06's are single points on the r²SCAN+rVV10 structures. Energies, gaps and charges are taken on four k-points that include Γ, after a search for lower electronic states, which also tries spin in the main method, and in the others if the gap is narrow. A gap is between the last filled and the first empty level there, a defect's included. The smooth cutoff is centred at 570 eV, or 510 eV in HSE06. The cell's edges are free and its angles held. The polar phase's long axis is a, its polar and spacer layers alternate along b, and its polar axis is c. Space groups are those of the pure oxides. The starting state was tested for a plateau by relaxing its atoms further, towards 0.001 eV/Å, and then its cell if they moved, and any fall of over 0.5 meV per formula unit was kept. The reversed states and any minimum on a route weren't tested so. The cations are in one fixed quasi-random arrangement. Coordinations are Hoppe's effective ones, with their weighted bond lengths. The dopants' and vacancies' sites aren't searched again in the reversed state, so it can differ in energy. Uniform reversal is a climbing elastic band on which the rows of anions along c are held in step, as is the ions' net shift along a and b. The atoms are otherwise free. A barrier is its top over the starting state. That top wasn't tested for a second unstable direction, so a lower way may lie beside it. The polarisation is half the charge that a reversal moves along c, by Berry phases. Those phases, and the images' and the reversed state's energies, are at (¼, ¼, ¼). The steepest slope is the field along c at which the band's own path would run downhill throughout. Nothing is relaxed in a field, so it only estimates the intrinsic coercive field. Real films switch by nuclei and moving walls, at lower fields. The free path holds no atoms, and its barrier depends on the cell's size. It was searched with PET-MAD, on which its way between the saddles rests. The other methods have only the saddle that is highest in the main one.", "known_errors": ["The checks against measurements give mean differences, for r²SCAN+rVV10 unless another method is named. Our marks were set beforehand. A value's is in brackets, and changes between compositions or stresses have to be within 50% of their size, with 80% going the right way.", "The polarisation by the tetragonal route, against spontaneous ones inferred from Y-doped HfO2 films: 12% off on 3 values (mark 20%). This met our marks.", "That polarisation, against √3 times the remanent one of (111) HfO2 films with Ce, Y or Zr: 2.1 times as large on 5 values (mark 20%); the changes are 46% off; 2 of 2 go the right way. This missed our marks. A remanent value counts only the part of a film that is polar and switches.", "The steepest slope of a uniform reversal's energy against its polarisation, on the route where it's least, against the coercive fields along c of (111) HfO2 films with Ce, Y or Zr: 7.7 times as large on 5 values (mark 50%). This missed our marks. Films switch by nuclei and moving walls.", "Barriers have no measured values. Other dopants weren't checked, nor the effects of vacancies or strain.", "VASP's r²SCAN+rVV10 differs by 4% on 22 barriers (of 74 meV per formula unit on average).", "In undoped crystals, on 24 barriers (of 106 meV per formula unit on average), the differences from the RPA are 5% for r²SCAN+rVV10, 7% for r²SCAN, 5% for PBEsol, 9% for LDA and 12% for HSE06.", "The free path is searched twice, the second time harder, and the lower sound one is kept. ", "Our DFT code warns that the Berry phases' mesh is coarse, but 2×2×4 k-points changed 15 polarisations by 0.3% at most.", "Another quasi-random arrangement of the dopants changed 48 uniform barriers by 11% on average, and 37 meV per formula unit at most."], "starting_state": {"r²SCAN+rVV10": {"a_b_c_A": [5.204, 5.024, 5.059], "volume_per_cation_site_A3": 33.07, "by_element": {"Mg": {"coordination": 5.2, "bond_A": 2.077, "bader_charge_e": 1.77}, "Hf": {"coordination": 6.6, "bond_A": 2.125, "bader_charge_e": 2.73}, "O": {"coordination": 3.4, "bond_A": 2.122, "bader_charge_e": -1.38}}, "mean_anion_shifts_from_fluorite_A": {"tetragonal_along_a": 0.315, "polar_along_c": 0.249, "antipolar_along_c": 0.258}}, "gap_eV": {"r²SCAN+rVV10": 4.3, "HSE06": 5.44}}, "uniform_reversal": {"by the tetragonal structure": {"motion": "The threefold oxygens go back through their fluorite sites, and the same layers end polar.", "barrier_meV_per_formula_unit": {"r²SCAN+rVV10": 47.7, "r²SCAN": 47.5, "PBEsol": 44.9, "LDA": 42.6, "HSE06": 44.8}, "polarisation_uC_per_cm2": {"r²SCAN+rVV10": 46.4, "r²SCAN": 45.3, "PBEsol": 47.0, "LDA": 48.9}, "steepest_slope_as_a_field_there_and_back_MV_per_cm": {"r²SCAN+rVV10": [14.7, 12.9], "r²SCAN": [14.4, 12.1], "PBEsol": [13.8, 12.0], "LDA": [13.4, 11.8]}, "reversed_state's_energy_meV_per_formula_unit": {"r²SCAN+rVV10": 3.2, "r²SCAN": 2.5, "PBEsol": 2.5, "LDA": 3.5}, "r²SCAN+rVV10": {"tetragonal_minimum": "a distorted one, in which only 49% of the Hf and Zr that could have eight bonds keep them", "anions'_mean_travel_against_the_cations_A": 0.505, "effective_charge_of_an_anion_over_that_travel_e": -1.96, "images": {"charge_switched_uC_per_cm2": [0.0, 6.8, 15.1, 25.5, 33.6, 41.1, 46.7, 54.5, 65.9, 73.5, 80.4, 87.0, 92.8], "energy_meV_per_formula_unit": [0.0, 11.2, 35.4, 47.7, 42.3, 29.4, 21.5, 34.0, 45.5, 41.4, 29.4, 12.3, 3.2], "largest_force_left_eV_per_A": 0.04}}, "top": {"r²SCAN+rVV10": {"a_b_c_A": [5.166, 5.057, 5.058], "volume_per_cation_site_A3": 33.03, "by_element": {"Mg": {"coordination": 5.0, "bond_A": 2.081, "bader_charge_e": 1.77}, "Hf": {"coordination": 6.4, "bond_A": 2.122, "bader_charge_e": 2.73}, "O": {"coordination": 3.3, "bond_A": 2.121, "bader_charge_e": -1.38}}, "mean_anion_shifts_from_fluorite_A": {"tetragonal_along_a": 0.264, "polar_along_c": 0.102, "antipolar_along_c": 0.083}}, "gap_eV": {"r²SCAN+rVV10": 4.72, "HSE06": 5.86}}}, "with the layers changing roles": {"motion": "The spacer layers turn polar as the polar ones turn into spacers. Halfway is the Pbcn structure, or the tetragonal one where the antipolar shift vanishes.", "barrier_meV_per_formula_unit": {"r²SCAN+rVV10": 117.8, "r²SCAN": 89.7, "PBEsol": 112.8, "HSE06": 78.0}, "HSE06_along_the_band": {"about": "The r²SCAN+rVV10 top is image 8, where the start is 0. HSE06 was run on each inner image whose r²SCAN+rVV10 energy over the start is positive and exceeds 80% of HSE06's at that top, and its highest counts as its top. Its own path wasn't relaxed.", "energy_by_image_meV_per_formula_unit": {"3": 63.8, "4": 70.8, "5": 66.5, "6": 57.7, "7": 63.7, "8": 74.4, "9": 78.0, "10": 63.1}}, "another_way": "In r²SCAN+rVV10 this band keeps an antipolar shift halfway, as the Pbcn structure does. A second band to the same state, begun by the tetragonal structure, has a barrier of 66.6 meV per formula unit. So this route's other values aren't for the lowest way to that state.", "polarisation_uC_per_cm2": {"r²SCAN+rVV10": 46.6, "r²SCAN": 44.9, "PBEsol": 46.7, "LDA": 48.8}, "steepest_slope_as_a_field_there_and_back_MV_per_cm": {"r²SCAN+rVV10": [19.8, 17.1], "r²SCAN": [16.3, 13.2], "PBEsol": [18.6, 16.0]}, "reversed_state's_energy_meV_per_formula_unit": {"r²SCAN+rVV10": 36.3, "r²SCAN": 35.1, "PBEsol": 36.2, "LDA": 40.1}, "no_field": "In LDA the band takes another way, or is too irregular for one.", "antipolar_shift_near_halfway_A": {"r²SCAN+rVV10": 0.34, "r²SCAN": 0.35, "PBEsol": 0.34, "LDA": 0.0}, "r²SCAN+rVV10": {"anions'_mean_travel_against_the_cations_A": 0.507, "effective_charge_of_an_anion_over_that_travel_e": -1.96, "images": {"charge_switched_uC_per_cm2": [0.0, 9.6, 20.0, 30.1, 39.2, 47.2, 49.3, 52.9, 56.9, 65.5, 74.7, 84.3, 93.1], "energy_meV_per_formula_unit": [0.0, 16.6, 57.0, 92.7, 111.5, 116.7, 115.1, 116.0, 118.0, 108.7, 81.6, 49.5, 36.3], "largest_force_left_eV_per_A": 0.05}}, "top": {"r²SCAN+rVV10": {"a_b_c_A": [5.512, 4.994, 5.132], "volume_per_cation_site_A3": 35.32, "by_element": {"Mg": {"coordination": 4.9, "bond_A": 2.044, "bader_charge_e": 1.76}, "Hf": {"coordination": 5.7, "bond_A": 2.076, "bader_charge_e": 2.73}, "O": {"coordination": 2.9, "bond_A": 2.078, "bader_charge_e": -1.38}}, "mean_anion_shifts_from_fluorite_A": {"tetragonal_along_a": 0.483, "polar_along_c": -0.062, "antipolar_along_c": 0.323}}, "gap_eV": {"r²SCAN+rVV10": 4.15, "HSE06": 5.26}}}, "across the cation planes": {"motion": "The threefold oxygens go on through a plane of cations, by the Pbcm structure. That moves charge the opposite way to the other two routes.", "barrier_meV_per_formula_unit": {"r²SCAN+rVV10": 168.2, "r²SCAN": 177.1, "PBEsol": 165.3, "LDA": 164.7, "HSE06": 191.3}, "polarisation_uC_per_cm2": {"r²SCAN+rVV10": 69.4, "r²SCAN": 69.9, "PBEsol": 68.9, "LDA": 69.1}, "steepest_slope_as_a_field_there_and_back_MV_per_cm": {"r²SCAN+rVV10": [22.4, 16.8], "r²SCAN": [17.5], "PBEsol": [22.6, 17.3], "LDA": [23.1, 17.4]}, "reversed_state's_energy_meV_per_formula_unit": {"r²SCAN+rVV10": 18.8, "r²SCAN": 18.8, "PBEsol": 17.5, "LDA": 18.9}, "r²SCAN+rVV10": {"anions'_mean_travel_against_the_cations_A": 0.737, "effective_charge_of_an_anion_over_that_travel_e": -2.01, "images": {"charge_switched_uC_per_cm2": [0.0, 8.5, 19.1, 32.5, 48.0, 65.7, 85.6, 103.6, 118.6, 130.4, 138.8], "energy_meV_per_formula_unit": [0.0, 15.8, 63.6, 116.3, 155.3, 168.1, 154.6, 116.2, 66.1, 31.0, 18.8], "largest_force_left_eV_per_A": 0.05}}, "top": {"r²SCAN+rVV10": {"a_b_c_A": [5.236, 4.967, 4.998], "volume_per_cation_site_A3": 32.49, "by_element": {"Mg": {"coordination": 5.4, "bond_A": 2.077, "bader_charge_e": 1.76}, "Hf": {"coordination": 6.1, "bond_A": 2.111, "bader_charge_e": 2.71}, "O": {"coordination": 3.1, "bond_A": 2.1, "bader_charge_e": -1.37}}, "mean_anion_shifts_from_fluorite_A": {"tetragonal_along_a": 0.327, "polar_along_c": 0.585, "antipolar_along_c": 0.584}}, "gap_eV": {"r²SCAN+rVV10": 3.95, "HSE06": 5.01}}}}, "easiest_uniform_route": {"r²SCAN+rVV10": "by the tetragonal structure", "r²SCAN": "by the tetragonal structure", "PBEsol": "by the tetragonal structure", "HSE06": "by the tetragonal structure", "note": "r²SCAN+rVV10 counts the second band with the layers changing roles. The other methods have only the first bands."}, "lowest_free_path_found": {"search": "PET-MAD relaxed 14 paths, towards 3 reversed states. The one that was kept, by its r²SCAN+rVV10 top, began as the route by the tetragonal structure, taken as a moving front. It has 2 high summits in PET-MAD, of which r²SCAN+rVV10 refined 1. No path began from the second, lower band with the layers changing roles, which might have led to a lower one.", "barrier_meV_per_formula_unit": {"r²SCAN+rVV10": 38.2, "r²SCAN": 39.3, "PBEsol": 35.7, "LDA": 32.8, "HSE06": 36.3}, "r²SCAN+rVV10": {"barrier_eV_per_cell": 1.22, "barrier_over_the_lowest_uniform_one": 0.8, "rows_of_oxygen_at_the_top": {"under a fifth of the way": 1, "on their way": 7, "over four fifths of the way": 0}}, "top": {"r²SCAN+rVV10": {"a_b_c_A": [5.16, 5.052, 5.058], "volume_per_cation_site_A3": 32.97, "by_element": {"Mg": {"coordination": 5.2, "bond_A": 2.099, "bader_charge_e": 1.77}, "Hf": {"coordination": 6.5, "bond_A": 2.125, "bader_charge_e": 2.73}, "O": {"coordination": 3.3, "bond_A": 2.125, "bader_charge_e": -1.38}}, "mean_anion_shifts_from_fluorite_A": {"tetragonal_along_a": 0.265, "polar_along_c": 0.109, "antipolar_along_c": 0.089}}, "gap_eV": {"r²SCAN+rVV10": 4.82, "HSE06": 5.95}}}, "changes": {"from": "HfO2, stress-free", "the barrier to uniform reversal by the tetragonal structure, in meV per formula unit": {"r²SCAN+rVV10": -37.9, "r²SCAN": -37.1, "PBEsol": -34.9, "LDA": -36.3, "HSE06": -35.4, "methods_agree_on_the_sign": "yes"}, "the barrier to uniform reversal with the layers changing roles, in meV per formula unit": {"r²SCAN+rVV10": 25.0, "r²SCAN": 24.2, "PBEsol": 22.5, "HSE06": 26.0, "methods_agree_on_the_sign": "yes among these, but there is no value in LDA"}, "the barrier to uniform reversal across the cation planes, in meV per formula unit": {"r²SCAN+rVV10": 0.5, "r²SCAN": -4.9, "PBEsol": -5.2, "LDA": -1.5, "HSE06": -8.8, "methods_agree_on_the_sign": "too close to tell"}, "the barrier on the lowest free path found, in meV per formula unit": {"methods_agree_on_the_sign": "yes", "note": "The two paths lead to different reversed states, by different routes, which the methods can rank differently."}, "the polarisation that reverses by the tetragonal structure, in μC/cm²": {"r²SCAN+rVV10": -7.5, "r²SCAN": -6.9, "PBEsol": -7.4, "LDA": -8.0, "methods_agree_on_the_sign": "yes"}, "the polarisation that reverses across the cation planes, in μC/cm²": {"r²SCAN+rVV10": 1.2, "r²SCAN": 0.6, "PBEsol": 1.2, "LDA": 1.7, "methods_agree_on_the_sign": "yes"}}, "r²SCAN+rVV10_structure_at_the_top_by_the_tetragonal_structure": {"cell_A": [[10.331, 0.0, 0.0], [0.0, 10.114, 0.0], [0.0, 0.0, 10.116]], "fractional_positions": {"Mg": "0.0240 0.0392 0.9965; 0.2348 0.4945 0.2747", "Hf": "0.0054 0.0088 0.5015; 0.9978 0.2436 0.2502; 0.9874 0.2450 0.7564; 0.0185 0.5130 0.0068; 0.0065 0.4927 0.5062; 0.9817 0.7320 0.2668; 0.0028 0.7407 0.7381; 0.2586 0.0143 0.2655; 0.2477 0.0047 0.7614; 0.2627 0.2539 0.0153; 0.2574 0.2511 0.5206; 0.2420 0.5072 0.7556; 0.2570 0.7490 0.9965; 0.2472 0.7524 0.4936; 0.5024 0.9999 0.0162; 0.5080 0.0075 0.5076; 0.4905 0.2623 0.2714; 0.4993 0.2507 0.7639; 0.4963 0.4987 0.0244; 0.5096 0.5121 0.5115; 0.4824 0.7405 0.2611; 0.4940 0.7391 0.7568; 0.7580 0.9951 0.2507; 0.7365 0.0068 0.7585; 0.7555 0.2346 0.0110; 0.7545 0.2458 0.5029; 0.7529 0.4856 0.2559; 0.7502 0.5013 0.7678; 0.7385 0.7348 0.0256; 0.7505 0.7548 0.5145", "O": "0.1517 0.1226 0.1325; 0.1096 0.1250 0.3786; 0.1405 0.1240 0.6305; 0.1183 0.1620 0.8769; 0.0875 0.3967 0.1591; 0.1542 0.3787 0.4191; 0.0873 0.3914 0.6670; 0.1799 0.4126 0.9270; 0.1134 0.6837 0.1163; 0.0986 0.6193 0.3781; 0.1440 0.6305 0.6217; 0.1116 0.6345 0.8677; 0.1448 0.8703 0.3559; 0.0967 0.8776 0.6242; 0.1323 0.8922 0.8982; 0.4060 0.1227 0.1496; 0.3575 0.1242 0.3980; 0.3980 0.1097 0.6489; 0.3531 0.1069 0.9015; 0.3477 0.3714 0.1670; 0.4109 0.3617 0.4291; 0.3329 0.3467 0.6812; 0.4222 0.3475 0.9227; 0.3826 0.6320 0.1269; 0.3538 0.6213 0.3850; 0.3920 0.6096 0.6402; 0.3596 0.6143 0.8831; 0.3302 0.8802 0.1331; 0.3991 0.8784 0.3890; 0.3383 0.8561 0.6461; 0.4095 0.8638 0.8922; 0.6515 0.1153 0.1357; 0.6048 0.1443 0.3939; 0.6427 0.1406 0.6403; 0.6036 0.1237 0.8900; 0.6006 0.3736 0.1486; 0.6536 0.3957 0.4046; 0.5862 0.3978 0.6608; 0.6663 0.3761 0.8990; 0.6319 0.6182 0.1558; 0.5977 0.6580 0.4063; 0.6487 0.6371 0.6508; 0.6033 0.6266 0.9014; 0.5952 0.8683 0.1484; 0.6625 0.9030 0.4066; 0.5927 0.8862 0.6501; 0.6778 0.8843 0.9072; 0.9028 0.1088 0.1341; 0.8566 0.1177 0.3816; 0.8900 0.1166 0.6284; 0.8605 0.1147 0.8810; 0.8413 0.3445 0.1531; 0.9017 0.3640 0.3935; 0.8367 0.3644 0.6475; 0.9142 0.3812 0.8951; 0.8804 0.5999 0.1351; 0.8457 0.6214 0.3828; 0.8957 0.6157 0.6296; 0.8608 0.6534 0.8833; 0.8578 0.8540 0.1439; 0.9029 0.8618 0.4083; 0.8461 0.8612 0.6769"}}, "notes_on_the_results": {"doubts": ["In LDA the band with the layers changing roles settled on another way than in r²SCAN+rVV10, so its top (62.2 meV per formula unit) isn't counted as this route's barrier."]}, "run_times": ["tighter r²SCAN+rVV10 relaxations of the phases in our DFT code, 15 runs (94 atoms): 53 to 180 s each on 8 vCPUs (AMD EPYC, Intel Xeon).", "one route's r²SCAN+rVV10 relaxations and elastic bands in our DFT code, with starts and steps from PET-MAD, 4 runs (94 atoms): 1,007 to 1,308 s each on 4 vCPUs (AMD EPYC).", "a search for paths with PET-MAD, and its r²SCAN+rVV10 saddles in our DFT code (94 atoms): 933 s on 8 vCPUs (AMD EPYC).", "a search for paths with PET-MAD, and its r²SCAN+rVV10 saddles in our DFT code (94 atoms): 1,494 s on 16 vCPUs (AMD EPYC).", "r²SCAN+rVV10 single points in our DFT code, with a search for lower electronic states and Bader charges (94 atoms): 1,610 s on 8 vCPUs (AMD EPYC).", "the phases, bands and saddle relaxed again in r²SCAN, in our DFT code, with steps from PET-MAD (94 atoms): 2,195 s on 8 vCPUs (Intel Xeon).", "tighter r²SCAN relaxations of the phases in our DFT code (94 atoms): 341 s on 8 vCPUs (AMD EPYC).", "r²SCAN single points in our DFT code, with a search for lower electronic states (94 atoms): 440 s on 16 vCPUs (AMD EPYC).", "the phases, bands and saddle relaxed again in PBEsol, in our DFT code, with steps from PET-MAD (94 atoms): 986 s on 8 vCPUs (AMD EPYC).", "tighter PBEsol relaxations of the phases in our DFT code (94 atoms): 583 s on 8 vCPUs (Intel Xeon).", "PBEsol single points in our DFT code, with a search for lower electronic states (94 atoms): 85 s on 16 vCPUs (AMD EPYC).", "the phases, bands and saddle relaxed again in LDA, in our DFT code, with steps from PET-MAD (94 atoms): 1,823 s on 8 vCPUs (AMD EPYC).", "tighter LDA relaxations of the phases in our DFT code (94 atoms): 140 s on 8 vCPUs (AMD EPYC).", "LDA single points in our DFT code, with a search for lower electronic states (94 atoms): 93 s on 16 vCPUs (AMD EPYC).", "HSE06 single points in our DFT code, with a search for lower electronic states (94 atoms): 77 s on one H200.", "r²SCAN+rVV10 single points in our DFT code, with a search for lower electronic states and Berry phases (94 atoms): 907 s on 16 vCPUs (AMD EPYC).", "r²SCAN single points in our DFT code, with a search for lower electronic states and Berry phases (94 atoms): 908 s on 16 vCPUs (AMD EPYC).", "PBEsol single points in our DFT code, with a search for lower electronic states and Berry phases (94 atoms): 249 s on 16 vCPUs (AMD EPYC).", "LDA single points in our DFT code, with a search for lower electronic states and Berry phases (94 atoms): 258 s on 16 vCPUs (AMD EPYC).", "r²SCAN+rVV10 single points in our DFT code, with a search for lower electronic states, 2 runs (94 atoms): 204 to 208 s each on 8 vCPUs (AMD EPYC).", "one route's r²SCAN+rVV10 relaxations and elastic bands in our DFT code, with starts and steps from PET-MAD (94 atoms): 556 s on 8 vCPUs (AMD EPYC).", "r²SCAN+rVV10 single points in our DFT code, with a search for lower electronic states (94 atoms): 204 s on 16 vCPUs (AMD EPYC).", "HSE06 single points in our DFT code, with a search for lower electronic states (94 atoms): 71 s on one H100."]}